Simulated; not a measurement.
{"fragment": "Cu", "formula": "Cu", "covered_by": "CH3*, 6 in the cell, or 4.1 a nm²", "face": "θ-CuAl₂(001)", "about": "Part of a network of reactions for the thermal atomic layer deposition of CuAl2 on itself. The slab was cut from the crystal at rev-vdW-DF2's lattice (a = 6.044, c = 4.870 Å), and is 7.1 Å thick, with its lowest 55% of atoms held and Al outermost. In rev-vdW-DF2 it had the lowest surface energy of 29 endings of 9 low-index faces that aren't polar, each in its smallest cell, at chemical potentials midway between those of the film's equilibria with its two neighbouring solids. In rev-vdW-DF2's tests of this slab with Cl, CO and an adatom, a finer k-mesh than the energies' moved an energy of adsorption by up to 0.07 eV (5.8%), a wider cell (where the site was the same) by 0.02 eV (1.8%), and more held layers by 0.10 eV (8.0%), where the percentages are of those energies' mean size. The film is taken to be this form of the crystal, though it may grow in another, or be amorphous.", "method": "Plane-wave PAW DFT in our DFT code. rev-vdW-DF2 made the structures and vibrations, from starts that learned potentials proposed, and r²SCAN+rVV10, optB88-vdW and RPBE are single points on those structures. optB88-vdW is close kin to rev-vdW-DF2, so their agreement shows little. RPBE has no dispersion, so it binds large fragments too weakly, to the slab and to each other. A star marks what is adsorbed. Energies are electronic, with no zero-point energy unless they say so. PET-MAD ran with D3 dispersion. The slab is Al64Cu24, with its lowest 48 atoms held, in a cell of 1.46 nm² by 22.5 Å, with a dipole correction. Its k-mesh is 3×3 for structures and 3×3 for energies, which are extrapolated from a Gaussian smearing of 0.2 eV. Each energy had a search for lower electronic states. rev-vdW-DF2's also tested for a magnet, and the other methods have spin only where it found one. In a bond or a structure the slab's atoms are marked (s) and the layer's (l), and z is from the slab's highest atom under the layer alone. Atoms count as bonded within 1.22 times the sum of their covalent radii plus 0.1 Å, and hollows of different stacking aren't told apart. Wavenumbers are with the slab held still, so by the reduced mass the stretch of a bond to one of its atoms is too low, by up to about half where that atom is much the lighter. The layer is held still too, so the stretch of a heavy atom's bond to one of its light atoms can be several times too low. The layer's copies are spectators, and whatever the equation names is added to them. Every structure has that same count, which stay whole on the slab but are arranged anew, and its energy is taken against the layer alone, as its own search arranged it, which needn't be the lowest way. What is added can squeeze the spectators into the rest of a small cell, which can cost more than on a wide face at this coverage. Only a metal atom that is added, bare or in a complex, may bond to spectators, and not if one of its ligands is their like. Any other bond to one counts as another species, and so as another step. Whether such a layer would form, or last at a process's temperature, isn't tested here.", "the_layer_alone_in_rev-vdW-DF2": {"copies_by_their_bonds": {"C to 1 Al": 6}, "it_rebuilds_the_face": "It moves atoms of the slab by up to about 0.8 Å."}, "known_errors": ["Against 9 binding energies of H, O and small molecules on Ru, Rh and Ir, derived from measurements, the mean absolute error was 0.33 eV (29% of the mean size) in rev-vdW-DF2, 0.49 (43%) in r²SCAN+rVV10, 0.33 (29%) in optB88-vdW and 0.29 (25%) in RPBE. In rev-vdW-DF2, all of them were too strong. RPBE's error is mostly that of NH₃ and two alkanes, which it binds too weakly or not at all. In rev-vdW-DF2, 7 differences between them of over 0.2 eV (0.61 on average) were 25% off, and 100% had the right sign. So rev-vdW-DF2 missed our pass mark (0.2 eV and 25%, with differences under 50% off and 85% right in sign). Trends between faces are barely tested. No measured case had a halogen, a precursor or a large ligand, or was on Mo or a compound.", "That check is of clean faces. Among spectators only two values were checked, water's binding among O on Ru and CO's barrier to burning among O on Rh (with 0.44 of a layer, against the measured 0.5), and the mean absolute error was 0.18 eV (20% of the mean size) in rev-vdW-DF2, 0.33 (37%) in r²SCAN+rVV10, 0.18 (21%) in optB88-vdW and 0.27 (30%) in RPBE. These are too few for a pass.", "A lower arrangement may exist. A fragment that is no step's reactant has seldom had such a start.", "Of 161 random states and tops on covered faces, a search twice as long from another seed found one lower by over 0.1 eV for 29 (18%), by 1.12 eV at most, and only a higher one for 25. It found one for 1 of the 2 that had none.", "In 14 random cases with no spin in the narrower cells, VASP's r²SCAN+rVV10 gave the saddles' heights over their two ends within 0.008 eV of this program's on average (1.0% of their mean size), and 0.04 eV at worst."], "search": "The learned potential PET-MAD relaxed 64 starts, and then 32 changes to the lowest. Another learned potential relaxed the lowest again. DFT relaxed 5 of the proposed structures.", "reaction": "Cu(solid) → Cu*", "its_energy_eV": {"covered": {"rev-vdW-DF2": -0.09, "r²SCAN+rVV10": -0.2, "optB88-vdW": -0.12, "RPBE": -0.2, "range": "0.11 eV, 72% of their mean size (0.11 eV without RPBE)", "signs": "agree"}, "clean": {"rev-vdW-DF2": 0.4, "r²SCAN+rVV10": 0.4, "optB88-vdW": 0.36, "RPBE": 0.32}}, "rise_from_the_clean_face_eV": {"rev-vdW-DF2": -0.49, "r²SCAN+rVV10": -0.59, "optB88-vdW": -0.48, "RPBE": -0.52, "range": "0.11 eV, 21% of their mean size (0.11 eV without RPBE)", "signs": "agree"}, "in_rev-vdW-DF2": {"bonded": "Cu to 6 Al and 2 Cu", "bonded_on_the_clean_face": "Cu to 4 Al and 2 Cu", "bonds_to_the_slab_Å": {"Cu1–Al(s)": [2.37, 2.39, 2.43, 2.56, 2.59, 2.85], "Cu1–Cu(s)": [2.58, 2.72]}, "bader_charge_e": -1.39, "work_function_eV": {"the_layer_alone": 4.43, "with_it": 4.42}, "wavenumbers_cm-1": "94 182 189", "to_the_nearest_spectators_Å": ["Cu1–C(l) 3.71", "Cu1–C(l) 4.05", "Cu1–C(l) 5.48"], "structure_Å": "Cu1 0.00 0.00 -0.72; Al(s) 1.50 -1.38 -2.71; Al(s) -0.45 0.56 -2.98; Cu(s) -2.44 -0.47 -1.42; Cu(s) 0.50 2.57 -1.45; Al(s) -1.81 1.84 -0.58; Al(s) -1.11 -1.89 0.34; Al(s) 2.02 1.13 -0.11; Al(s) 1.82 -1.64 0.03; C(l) -1.27 -1.71 2.31; C(l) 2.30 -2.04 1.91; C(l) 2.26 4.17 2.01"}, "doubts": ["Some of these results are doubtful; see the notes after them."], "notes_on_the_results": {"doubts": ["Cu*, with the layer, moves an atom of the slab by about 1.27 Å, so it doesn't simply lie on the face as that was cut.", "Cu* has an atom of Cu sunk below the slab's outer ones. Sites under a face weren't sought, so another face's or fragment's may have been missed.", "Cu* on the clean face moves distant atoms of the slab by up to 0.63 Å, so its energy may include a change of the face itself."]}, "run_times": ["a search for a fragment's layers with the learned potential PET-MAD (168 atoms): 4,429 s on 16 vCPUs (AMD EPYC).", "anneals by molecular dynamics, and relaxations with a learned potential, and not DFT (112 atoms): 101 s on one shared H100.", "relaxations with a learned potential, and not DFT, 2 runs (112 to 113 atoms): 1 s each on one shared H100.", "rev-vdW-DF2 relaxation of a slab in our DFT code, 5 runs (112 atoms): 94 to 724 s each on 16 vCPUs (AMD EPYC, Intel Xeon).", "rev-vdW-DF2 single point on a slab in our DFT code, with a search for lower electronic states, 3 runs (112 to 113 atoms): 40 to 242 s each on 16 vCPUs (AMD EPYC).", "a search for a fragment's poses with the learned potential PET-MAD (89 atoms): 110 s on 16 vCPUs (AMD EPYC).", "a search for a fragment's poses among spectators with the learned potential PET-MAD (113 atoms): 384 s on 16 vCPUs (AMD EPYC).", "rev-vdW-DF2 relaxation of a slab in our DFT code, 5 runs (113 atoms): 119 to 309 s each on 32 vCPUs (Intel Xeon).", "r²SCAN+rVV10 single point on a slab in our DFT code, with a search for lower electronic states, 2 runs (112 to 113 atoms): 110 to 302 s each on 16 vCPUs (AMD EPYC, Intel Xeon).", "optB88-vdW single point on a slab in our DFT code, with a search for lower electronic states, 2 runs (112 to 113 atoms): 34 to 51 s each on 16 vCPUs (AMD EPYC).", "RPBE single point on a slab in our DFT code, with a search for lower electronic states, 2 runs (112 to 113 atoms): 30 to 138 s each on 16 vCPUs (AMD EPYC, Intel Xeon).", "rev-vdW-DF2 force constants of an adsorbate by finite differences in our DFT code (113 atoms): 401 s on 16 vCPUs (Intel Xeon)."]}